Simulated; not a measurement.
{"formula": "Li3CeU2Se6", "space_group": "C2/m", "property": "a calculation that gave no result", "of": {"calculation": "a calculation of field gradients", "settings": {"element": "Li", "spin_orbit": false}}, "method": {"name": "a calculation of field gradients, for the crystal as relaxed in r²SCAN", "program": "dft"}, "notes": ["The remaining notes are on the crystal's structure and ground state.", "r²SCAN leaves the 4f electron of trivalent Ce at the Fermi level, which can make an insulator a metal. A partly filled 4f shell has several states in r²SCAN, and a calculation can end in one that is up to 0.1 eV per atom above the lowest.", "A partly filled 5f shell has several states in r²SCAN, and a calculation can end in one that is up to 0.1 eV per atom above the lowest, with another gap and another ranking of the magnetic orders.", "The ground state's moments on uranium are the spins alone, without the orbital moments that spin–orbit coupling brings. The real moments on uranium, and their order, may be quite different, or they may vanish.", "r²SCAN puts the filled 5f levels of uranium too high and the empty ones too low, so the real gap may be much wider than r²SCAN's.", "r²SCAN can choose the wrong magnetic order, or give one to a crystal that really has none."], "structure": {"cell": {"a": 7.251, "b": 12.567, "c": 6.987, "beta": 110.19}, "sites": [["Li", "2a", 0, 0, 0], ["Li", "4g", 0, 0.3313, 0], ["Ce", "2d", 0, 0.5, 0.5], ["U", "4h", 0, 0.1665, 0.5], ["Se", "4i", 0.2487, 0, 0.7595], ["Se", "8j", 0.2454, 0.1688, 0.2416]], "relaxed_in": "r²SCAN", "starting_structure": "a calculated one from the Alexandria database"}, "ground_state": {"method": "r²SCAN", "program": "dft", "energy_above_hull_meV_per_atom": 16, "magnetic_order": "antiferromagnetic"}, "notes_on_the_results": {"notes": ["The electrons settled in another state when they were calculated again."]}, "run_times": {"this_calculation": ["r²SCAN single point with electric field gradients, 3 runs (24 atoms, 75 k-points, spin-polarised): 63 s to 3.2 min each on 16 vCPUs, summing to 7.2 min."]}}